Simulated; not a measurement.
{"film": "amorphous In–Ga–Zn oxide (In:Ga:Zn = 4:1:1)", "defect": "an oxygen vacancy", "method": "Plane-wave PAW DFT in VASP 6.6.1, with the potentials In_d, Ga_d_GW, Zn, O and H, at 450 eV, in a periodic amorphous cell of about 72 metal atoms, made self-consistent at the one k-point (¼, ¼, ¼). Each run begins with a rough one in PBEsol, which in a charged cell gives a BRMIX warning, as it starts from neutral atoms. Every run is a single point at a structure that r²SCAN relaxed in our DFT code, in a cell that a learned potential had quenched. A defect's structure is a minimum from a search about one site. It needn't be the lowest there, nor its charge the stable one. The cell has one defect for about 100 O, and a uniform background cancels any charge. Its O are matched to the perfect film's by the least movement, which also names any vacant site, and a distance from the defect is from the nearest of that site and its H. The O K edge is the absorption of X-rays by one O's 1s electron, in the dipole approximation, as the mean of three polarisations. The cell is made self-consistent, without spin, with a whole 1s electron or half of one taken from that O and from the cell, in the meta-GGA r²SCAN or LAK. With that density held, the empty levels are found at four special k-points. A line's energy is its level, plus the cost in total energy of the whole hole in the same functional, plus one constant for each method, which puts crystalline ZnO's highest peak at 537.6 eV, the median of seven published spectra, which span 1.1 eV. Lines are Gaussians, 1 eV wide at half height, and there are no vibrations or excitations of a second electron. Everything is for 528 to 548 eV. The edge is where the cross-section first reaches 0.25 Mb, the mean energy is weighted by it, and a peak is a maximum that stands out by 3% of the highest. An initial-state shift is the depth of r²SCAN's 1s level with no hole, less the mean in the perfect cell. For that, the levels of the half of the atoms that lie furthest from the defect are aligned with the perfect cell's. The O is the hydroxyl's, or at a vacancy the one within 4 Å whose level the vacancy changes most, up or down. It's compared with the O at the same site of the perfect film. A film's spectrum would be the mean over all its O. The initial-state shifts aren't corrected for the charged defect's periodic images or background. In, Ga and Zn count as bonded to O within 2.65, 2.35 and 2.5 Å, and to H within 2.45, 2.2 and 2.25, and H to O within 1.3.", "film's_making": "The film is modelled by 7 cubic, periodic and stoichiometric cells of 174 atoms, with no surface and no hydrogen of their own. A learned potential cooled each from a melt, at 10 K/ps from 1,900 to 700 K, at no pressure. 1 more of this film's cells was dropped for beginning to crystallise. r²SCAN relaxed the cells to zero pressure, though a cube keeps a shear stress of about 1 GPa, and aged them: it put a vacancy (neutral, and +2) or a proton at each O, or a hydride beside each metal atom, relaxed, undid that and relaxed again, and kept any form that was over 0.04 eV lower with no O–O or metal–metal bond. A wider search can still find lower ones. A sputtered or ALD film isn't made so, and its structure may differ.", "known_errors": "At three sites in r²SCAN with a whole hole, a 3×3×3 mesh in place of the four k-points changed the cross-section by 1% on average, and moved the edge and peaks by at most 0.1 eV, though a faint peak can come or go. No larger cell was tried, and no second code has repeated a spectrum.", "lab_check": "Six measured peaks of crystalline β-Ga₂O₃, In₂O₃ and Mg(OH)₂ were compared with our nearest ones. On the scale that we had fixed beforehand, from the highest peaks of ZnO and MgO, r²SCAN's with a whole hole were 1.0 eV off on average, or 30% of the peaks' spacing, which misses our bar of 15%. That matched different peaks of MgO, so after seeing the spectra we set the scale here on ZnO alone. On it the miss is 0.5 eV (15%) with a whole hole in either functional, which is no fresh test. Half a hole does as well on the oxides, but gives no separate first peak in the hydroxide. The heights weren't checked, and we found no measured spectrum of a film like these or of a defect.", "series": "O K edges: oxygen vacancies in amorphous In–Ga–Zn oxide (In:Ga:Zn = 4:1:1)", "cell": {"name": "cell 6, site 173", "atoms_with_no_defect": "In48 Ga12 Zn12 O102", "side_Å": 13.17, "film's_density_g/cm³": 6.37}, "charge": "+2", "metals_about_the_vacant_site_in_the_perfect_film": "In2Ga", "atoms_within_4_Å_of_the_defect_or_described_below,_by_their_numbers_in_this_cell,_xyz_in_Å": "the vacant site: 0.00 0.00 0.00; In 29: -0.92 -1.29 1.71; Ga 51: 0.47 -0.35 -2.55; O 114: 1.14 1.27 -2.04; In 42: 0.11 2.62 -0.88; O 97: -1.38 -2.42 -0.05; O 152: 1.57 2.37 0.64; O 100: -1.36 -0.40 -2.56; Zn 70: 2.79 0.87 0.64; O 166: 0.24 -0.08 3.03; O 96: -1.90 2.09 -1.36; O 79: 1.90 -1.42 -2.18; O 128: -2.77 -0.06 1.75; O 104: 3.04 -1.02 0.94; O 126: 0.50 -2.89 1.83; In 23: -2.23 -2.40 -2.01; O 99: -1.66 2.40 2.52", "about_this_form": ["The perfect film here is a lower form of the cell, to which the search for this defect led."], "O": "atom 114", "is": "the most changed O within 4 Å", "neighbours_(and_how_many_O_each_metal_has)": "Ga at 1.83 Å (4 O), In at 2.06 Å (5 O), In at 2.11 Å (5 O)", "from_the_defect_Å": 2.66, "in_the_perfect_film": "Ga at 1.85 Å (4 O), In at 2.02 Å (5 O), In at 2.09 Å (5 O)", "moved_from_there_Å": 0.12, "initial-state_shift_in_r²SCAN_eV": 0.08, "of_which_the_change_from_the_perfect_film_eV": 0.63, "absorption_in_the_perfect_film": {"cross-section_in_Mb_at_every_0.5_eV_from_528_eV": {"r²SCAN, whole hole": "0.00 0.00 0.00 0.00 0.01 0.02 0.07 0.14 0.28 0.44 0.56 0.66 0.74 0.79 0.70 0.60 0.67 0.81 0.95 0.96 0.88 0.81 0.77 0.78 0.75 0.65 0.51 0.44 0.41 0.39 0.36 0.31 0.27 0.25 0.27 0.31 0.31 0.28 0.28 0.30 0.33", "r²SCAN, half a hole": "0.00 0.00 0.00 0.01 0.02 0.05 0.10 0.18 0.30 0.42 0.53 0.55 0.63 0.75 0.71 0.67 0.68 0.81 0.97 1.07 1.03 0.92 0.94 1.03 1.06 0.89 0.72 0.63 0.57 0.52 0.45 0.39 0.34 0.33 0.36 0.37 0.34 0.32 0.31 0.34 0.37", "LAK, whole hole": "0.00 0.00 0.00 0.00 0.01 0.03 0.07 0.16 0.29 0.43 0.54 0.66 0.75 0.79 0.67 0.58 0.65 0.79 0.94 0.94 0.84 0.75 0.72 0.74 0.72 0.64 0.51 0.43 0.40 0.39 0.36 0.31 0.27 0.25 0.28 0.31 0.30 0.28 0.28 0.29 0.32"}, "peaks_in_eV_(and_Mb)": {"r²SCAN, whole hole": "534.4 (0.79), 537.2 (0.98), 545.7 (0.31)", "r²SCAN, half a hole": "534.5 (0.75), 537.6 (1.08), 539.8 (1.07), 545.3 (0.37)", "LAK, whole hole": "534.4 (0.79), 537.2 (0.96), 545.6 (0.31)"}, "edge_eV": {"r²SCAN, whole hole": 531.9, "r²SCAN, half a hole": 531.78, "LAK, whole hole": 531.86}, "mean_energy_eV": {"r²SCAN, whole hole": 538.57, "r²SCAN, half a hole": 538.91, "LAK, whole hole": 538.55}}, "absorption_with_the_defect": {"cross-section_in_Mb_at_every_0.5_eV_from_528_eV": {"r²SCAN, whole hole": "0.00 0.00 0.00 0.00 0.00 0.02 0.06 0.17 0.34 0.60 0.90 0.99 0.83 0.62 0.56 0.63 0.61 0.64 0.72 0.73 0.70 0.77 0.86 0.82 0.73 0.70 0.64 0.52 0.47 0.41 0.31 0.26 0.24 0.23 0.24 0.28 0.29 0.30 0.30 0.30 0.30", "r²SCAN, half a hole": "0.00 0.00 0.00 0.00 0.01 0.04 0.10 0.20 0.34 0.57 0.82 0.94 0.86 0.66 0.58 0.67 0.72 0.73 0.79 0.77 0.79 0.92 1.04 1.01 0.95 0.93 0.82 0.74 0.66 0.52 0.40 0.34 0.30 0.29 0.32 0.33 0.33 0.34 0.34 0.32 0.31", "LAK, whole hole": "0.00 0.00 0.00 0.00 0.00 0.03 0.09 0.21 0.38 0.63 0.88 0.91 0.74 0.57 0.55 0.61 0.59 0.65 0.74 0.72 0.68 0.74 0.82 0.79 0.70 0.65 0.59 0.50 0.45 0.40 0.32 0.26 0.24 0.24 0.25 0.28 0.29 0.28 0.29 0.29 0.29"}, "peaks_in_eV_(and_Mb)": {"r²SCAN, whole hole": "533.4 (1.00), 537.2 (0.74), 539.1 (0.87)", "r²SCAN, half a hole": "533.5 (0.94), 539.1 (1.05)", "LAK, whole hole": "533.3 (0.94), 537.1 (0.75), 539.1 (0.82)"}, "edge_eV": {"r²SCAN, whole hole": 531.76, "r²SCAN, half a hole": 531.72, "LAK, whole hole": 531.64}, "mean_energy_eV": {"r²SCAN, whole hole": 538.38, "r²SCAN, half a hole": 538.67, "LAK, whole hole": 538.36}}, "change_from_the_perfect_film_eV": {"edge": {"r²SCAN, whole hole": -0.14, "r²SCAN, half a hole": -0.06, "LAK, whole hole": -0.22}, "mean energy": {"r²SCAN, whole hole": -0.18, "r²SCAN, half a hole": -0.24, "LAK, whole hole": -0.2}}, "run_times": ["r²SCAN ground state, with core levels and field gradients, in VASP, 2 runs (173 to 174 atoms): 642 to 668 s each on 16 vCPUs (AMD EPYC, Intel Xeon).", "r²SCAN single point with a core hole, and its absorption at that density, in VASP, 2 runs (173 to 174 atoms): 2,514 to 2,537 s each on 16 vCPUs (AMD EPYC, Intel Xeon).", "r²SCAN single point with half a core hole, and its absorption at that density, in VASP, 2 runs (173 to 174 atoms): 2,081 to 2,915 s each on 16 vCPUs (AMD EPYC, Intel Xeon).", "LAK single point with a core hole, and its absorption at that density, in VASP, 2 runs (173 to 174 atoms): 1,811 to 1,878 s each on 16 vCPUs (AMD EPYC, Intel Xeon).", "LAK ground state, with core levels and field gradients, in VASP, 2 runs (173 to 174 atoms): 549 to 1,093 s each on 16 vCPUs (AMD EPYC, Intel Xeon)."]}